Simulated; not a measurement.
{"formula": "Cr2AlC", "space_group": "P6_3/mmc", "property": "altermagnetism and spin splitting", "method": {"name": "r²SCAN", "program": "dft", "known_error": "Its classing of a given order agreed with a second analysis for all 137 antiferromagnets in our tests, so it is as sure as the calculated order and structure."}, "notes": ["The remaining notes are on the crystal's structure and ground state.", "r²SCAN can give a metal moments that are too large, or that the real one lacks, and can choose the wrong order."], "caution": "The crystal's structure or ground state is in some doubt; see the notes after the results.", "values": {"is_altermagnet": false, "largest_spin_moment_within_a_sphere_μB": 1.32}, "structure": {"cell": {"a": 2.852, "c": 12.795}, "sites": [["Cr", "4f", "1/3", "2/3", 0.5857], ["Al", "2c", "1/3", "2/3", 0.25], ["C", "2a", 0, 0, 0]], "relaxed_in": "r²SCAN", "starting_structure": "a calculated one from the Materials Project"}, "ground_state": {"method": "r²SCAN", "program": "dft", "energy_above_hull_meV_per_atom": 0, "magnetic_order": "antiferromagnetic"}, "notes_on_the_results": {"notes": ["In the calculated order, spins are opposed in 2/3 of the Cr–Cr pairs at 2.74 Å and in 2/3 at 2.85 Å. The real crystal's pattern can be another.", "It isn't an altermagnet, since a translation takes one spin's atoms to the other's, which makes the two spins' bands the same at every k-point. None of the orders that were searched is one.", "The remaining notes are on the crystal's structure and ground state.", "In its magnetic order, a distortion strains the crystal by up to 0.2% and shifts atoms by up to 0.04 Å, which is averaged out in the structure that is given."]}}